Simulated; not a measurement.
{"formula": "MgWO4", "space_group": "Pbcn", "property": "refractive index and optical absorption", "method": {"name": "r²SCAN by independent particles, moved to HSE06's gap, without excitons, local fields, phonons or spin–orbit coupling", "program": "dft", "known_error": "In our tests on 54 crystals with direct gaps over 1.2 eV, it missed the refractive index measured below the gap by 3% on average, while Abbe numbers were about a quarter too high, and absorption near the edge was often only half the measured."}, "notes": ["If p, d or f levels of W form a band edge, spin–orbit coupling mixes them, which can brighten a weak or forbidden transition, though not one that parity forbids, and can shrink the spread between polarisations.", "The onsets share the error of HSE06's gap. In our tests on 35 oxides of early transition metals to which it gave over 4 eV, HSE06's gap was always wider than the measured one, mostly an edge of absorption, by 1.0 eV on average.", "Coordinates of k are in the reciprocal axes of the conventional cell.", "The remaining notes are on the crystal's structure and ground state.", "In a wide-gap oxide of Ti, V, Nb, Ta, Mo or W, the gap in r²SCAN is typically 0 to 15% below the measured edge of absorption, by our tests."], "caution": "Some of these results are doubtful; see the notes after them.", "structure": {"cell": {"a": 4.691, "b": 5.733, "c": 9.952}, "sites": [["Mg", "4a", 0, 0, 0], ["W", "4c", 0, 0.3546, 0.25], ["O", "8d", 0.1941, 0.2765, 0.0953], ["O", "8d", 0.2425, 0.0484, 0.3258]], "relaxed_in": "r²SCAN", "starting_structure": "a calculated one from the Alexandria database"}, "values": {"refractive_index_at_long_wavelengths": 2.11, "electronic_permittivity": 4.45, "refractive_index_at_589_nm": 2.17, "refractive_index_at_589_nm_by_polarisation": {"along a": 2.21, "along b": 2.06, "along c": 2.23}, "birefringence_at_long_wavelengths": 0.152, "birefringence_at_589_nm": 0.165, "abbe_number": 26, "onset_of_direct_absorption_at_1_per_μm_eV": 4.48, "onset_above_band_gap_eV": 0.04, "onset_of_direct_absorption_at_10_per_μm_eV": 4.84, "direct_absorption_at_589_nm_per_μm": 0, "efficiency_of_an_ideal_solar_cell_0.5_μm_thick_by_direct_absorption_percent": 0.0}, "measured": ["Measured on MgWO4 (P2/c): refractive index 2.0478 (at 633 nm, middle principal value, prism coupler).", "Measured on MgWO4 (P2/c): refractive index 1.988 (at 633 nm, least principal value, prism coupler).", "Measured on MgWO4 (P2/c): refractive index 2.016 (at 1064 nm, middle principal value, prisms).", "Measured on MgWO4 (P2/c): refractive index 2.2027 (at 633 nm, greatest principal value, prism coupler).", "Measured on MgWO4 (P2/c): refractive index 2.167 (at 1064 nm, greatest principal value, prisms)."], "ground_state": {"method": "r²SCAN", "program": "dft", "energy_above_hull_meV_per_atom": 49, "magnetic_order": "none"}, "notes_on_the_results": {"notes": ["Every transition is moved up by 1.05 eV, which makes the least direct gap 4.46 eV, as in HSE06. The band gap in HSE06 is 4.44 eV, and without phonons nothing is absorbed between the two.", "The transition across r²SCAN's least direct gap, at a point near k = (0.14, 0, 0), is weak: its Kane energy 2|p|²/m is 0.13 eV, as a mean over polarisations (0.12 along a, 0.27 along b and 0.00 along c). That is summed over the 2 transitions within about 0.03 eV of the lowest. The first transition at that point whose mean Kane energy is 1 eV or more lies 1.41 eV higher.", "Some polarisation reaches 1 per μm at 4.46 eV, and at 4.70 eV all of them do, a spread of 0.24 eV. By axis, it is first reached at 4.53 eV along a, 4.46 eV along b and 4.70 eV along c.", "Up to 11 eV, the mean ε₂, smoothed, has a peak of 8.9 at 6.6 eV.", "Spin–orbit coupling, which is left out, narrows the least direct gap by 0.08 eV, and may move the onsets by as much.", "The remaining notes are on the crystal's structure and ground state.", "The crystal lies 49 meV per atom above another structure of this formula, a measured one (COD 9013903) in space group P2/c."]}, "run_times": {"this_property": ["HSE06 single point with band energies (24 atoms, 24 k-points, bands at 6 k-points): 16 s on 16 vCPUs (AMD EPYC).", "r²SCAN single point with independent-particle optics, 2 runs (24 atoms, 64 k-points): 19 s (1 k-point for the optics, 56 empty bands) and 9.6 min (83 empty bands) on 4 vCPUs (AMD EPYC).", "Together these used 44 vCPU-minutes."]}}